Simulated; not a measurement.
{"formula": "Zr2TaMo3", "space_group": "R-3m", "property": "optical response and colour of a metal", "method": {"name": "r²SCAN", "program": "dft", "known_error": "In our tests on 21 metals, its reflectance near 633 nm missed the measured one by 4 percentage points in the median, but by 19 to 28 in copper, TiN and AuAl₂, and in an earlier test by 38 in VN."}, "notes": ["The spectrum is that of independent particles, without local fields or spin–orbit coupling. The free electrons' damping isn't calculated, but taken as 0.1 eV. The transitions between bands are smeared by 0.1 eV, and their lifetimes, which would smooth peaks and dips, are left out.", "A reflectance is a flat surface's at normal incidence, and the colour is that of its mirror reflection in daylight. They and ε are means over polarisations. The film is free-standing and has that mean ε, and the sunlight is AM1.5G. The sphere is far smaller than the wavelength, and a value for a range is a mean over photon energy.", "The lowest plasmon is taken as the first energy at which ε₁ rises through zero with an ε₂ under 2, or under 5 if that zero is sharp. The strongest peak of energy loss can lie far higher. Over 8 eV ε₁ often grazes zero, so the plasmon can be many eV wide, and another zero could have counted. Its energy hasn't been tested against measurement."], "structure": {"cell": {"a": 5.369, "c": 13.501}, "sites": [["Zr", "6c", 0, 0, 0.3759], ["Ta", "3a", 0, 0, 0], ["Mo", "9d", 0.5, 0, 0.5]], "relaxed_in": "r²SCAN", "starting_structure": "a guess, made by putting other elements into another crystal's structure, and relaxing or resizing it with learned potentials"}, "values": {"unscreened_plasma_energy_of_free_electrons_eV": 4.57, "least_unscreened_plasma_energy_over_polarisations_eV": 4.05, "polarisation_of_plasmon_and_onset": "across c", "lowest_plasmon_eV": 10.15, "interband_onset_eV": null, "reflectance_percent": {"450 nm": 62, "550 nm": 65, "633 nm": 63, "650 nm": 63}, "permittivity_at_633_nm": {"ε1": 1.6, "ε2": 38}, "interband_ε2": {"0.5 eV": 72, "0.75 eV": 45, "1 eV": 39, "1.25 eV": 39, "1.5 eV": 42, "2 eV": 38, "3 eV": 20, "5 eV": 13}, "colour_CIELAB": {"L*": 84, "a*": -2, "b*": 2, "C*": 3}, "sunlight_absorbed_by_an_opaque_piece_percent": 36, "daylight_through_a_10_nm_film_percent": 11, "width_of_hyperbolic_range_eV": 0.0, "absorption_of_a_small_sphere_in_water_um2_per_um3": {"400 to 700 nm": 9.8, "700 to 1350 nm": 3.2}, "mean_interband_ε2_from_800_to_2500_nm": 45}, "ground_state": {"method": "r²SCAN", "program": "dft", "energy_above_hull_meV_per_atom": 0, "magnetic_order": "none"}, "notes_on_the_results": {"notes": ["The free electrons' plasma energy is 4.57 eV (4.8 across c and 4.1 along c). The plasmon is given for light polarised across c, where the crystal conducts best. That polarisation's ε₁ first rises through zero at 0.92 eV, but with an ε₂ of 41 that is too damped to count as a plasmon. The lowest zero that is sharp, or has little loss, is the plasmon at 10.15 eV.", "Up to 8 eV, the mean ε₂ of the transitions between bands has a local peak of 14 at 5.2 eV. For light polarised across c, the ε₂ of the transitions between bands is already over 1 at 0.3 eV, the lowest energy that is looked at, so no onset is given. A clear window, in which it stays under 1 just above the plasmon, is looked for only where the plasmon lies under 5 eV.", "The absorption of a small sphere of it in water has no strong, clear peak between 0.5 and 5 eV, but rises to 41 μm² per μm³ by 5 eV. The sphere's plasmon needs ε₁ near −3.5 and a small ε₂.", "From 4.57 eV to 5.06 eV, ε₁ is negative for one polarisation and positive for another, and that is the widest of several such stretches. But to count as hyperbolic it has to be larger in size than ε₂ in both, and no such range is 0.05 eV wide. Within that stretch it comes nearest at 4.92 eV, where ε is −2.2 + 11i across c and 1.6 + 15i along c."]}, "run_times": {"this_property": ["r²SCAN single point with independent-particle optics (6 atoms, 8×8×8 k-mesh, 105 bands, k·p interpolation between the k-points): 56 s on 4 vCPUs (AMD EPYC)."]}}